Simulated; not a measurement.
{"formula": "Na3In3SnO8", "space_group": "R-3m", "property": "refractive index and optical absorption", "method": {"name": "r²SCAN by independent particles, moved to HSE06's gap, without excitons, local fields, phonons or spin–orbit coupling", "program": "dft", "known_error": "In our tests on 54 crystals with direct gaps over 1.2 eV, it missed the refractive index measured below the gap by 3% on average, while Abbe numbers were about a quarter too high, and absorption near the edge was often only half the measured."}, "notes": ["The onsets share the error of HSE06's gap. In our tests on 31 oxides and halides of Zn, Cd, Ga, In, Ge, Sn or Sb, HSE06's gap was nearly always narrower than the measured one, by 0.55 eV on average.", "The remaining notes are on the crystal's structure and ground state.", "The gap in r²SCAN is typically 20 to 30% too narrow, by our tests."], "values": {"refractive_index_at_long_wavelengths": 1.82, "electronic_permittivity": 3.32, "refractive_index_at_589_nm": 1.86, "refractive_index_at_589_nm_by_polarisation": {"across c": 1.89, "along c": 1.79}, "birefringence_at_long_wavelengths": 0.091, "birefringence_at_589_nm": 0.098, "abbe_number": 31, "onset_of_direct_absorption_at_1_per_μm_eV": 4.25, "onset_above_band_gap_eV": 0.45, "onset_of_direct_absorption_at_10_per_μm_eV": 4.74, "direct_absorption_at_589_nm_per_μm": 0, "efficiency_of_an_ideal_solar_cell_0.5_μm_thick_by_direct_absorption_percent": 0.0}, "structure": {"cell": {"a": 6.445, "c": 16.504}, "sites": [["Na", "9d", 0.5, 0, 0.5], ["In", "9e", 0.5, 0, 0], ["Sn", "3a", 0, 0, 0], ["O", "6c", 0, 0, 0.2638], ["O", "18h", 0.1578, 0.8422, 0.0675]], "relaxed_in": "r²SCAN", "starting_structure": "a calculated one from the Alexandria database"}, "ground_state": {"method": "r²SCAN", "program": "dft", "energy_above_hull_meV_per_atom": 21, "magnetic_order": "none"}, "notes_on_the_results": {"notes": ["Every transition is moved up by 0.95 eV, which makes the least direct gap 3.80 eV, as in HSE06. That is also its band gap.", "The transition across r²SCAN's least direct gap, at Γ, is forbidden or nearly so: its Kane energy 2|p|²/m is under 0.01 eV. The first transition at that point whose mean Kane energy is 1 eV or more lies 0.45 eV higher.", "Direct absorption that is under 1 per μm, but can still matter in a thick piece, begins at the least direct gap of 3.80 eV.", "The polarisations' onsets lie close together: their spread, from where one reaches 1 per μm to where all do, is 0.04 eV.", "Up to 11 eV, the mean ε₂, smoothed by 0.1 eV, has a peak of 4.0 at 9.9 eV."]}, "run_times": {"this_property": ["HSE06 single point (15 atoms, 4×4×4 k-mesh): 23 s on 16 vCPUs (Intel Xeon).", "r²SCAN single point with independent-particle optics (15 atoms, 108 k-points, 108 bands, k·p interpolation between the k-points): 66 s on 4 vCPUs (Intel Xeon).", "r²SCAN single point with independent-particle optics (15 atoms, 108 k-points, 1 k-point for the optics, 24 empty bands): 21 s on 4 vCPUs (Intel Xeon).", "Together these used 12 vCPU-minutes."]}}